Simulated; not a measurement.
{"formula": "MgHg3Se4", "space_group": "I-42m", "property": "Raman spectrum", "method": {"name": "harmonic modes at Γ, from force constants by displacements in r²SCAN+rVV10, and Born charges and Raman tensors by perturbation theory in r²SCAN, with Placzek's formula for a powder's areas at 532 nm and 300 K, off resonance", "program": "The DFT code, with our own scripts for the modes, their symmetries and their areas", "known_error": "In our tests on 40 insulators, half of 110 measured Raman lines were met within 1.4%, and nine in ten within 7%."}, "notes": ["Strongest means of largest area. Widths aren't calculated, and a narrow line may stand taller.", "Only a few kinds of bond are examined in naming a mode's motion, so it may also stretch others.", "Stability away from Γ wasn't calculated.", "The values leave out spin–orbit coupling."], "caution": "Some of these results are doubtful; see the notes after them.", "values": {"lines_allowed_by_symmetry": 14, "strongest_line_cm-1": null, "strongest_line_percent_of_area": null, "strongest_line_efficiency_1e-9_per_cm_per_sr": null, "total_efficiency_1e-9_per_cm_per_sr": null, "lines": [{"frequency_cm-1": 16, "symmetry": "E", "area_percent_of_strongest": null, "kinetic_energy_and_motion": "Hg 82%, Se 16%"}, {"frequency_cm-1": 19, "symmetry": "B1", "area_percent_of_strongest": null, "kinetic_energy_and_motion": "Hg 88%"}, {"frequency_cm-1": 38, "symmetry": "B2", "area_percent_of_strongest": null, "kinetic_energy_and_motion": "Hg 66%, Se 26%"}, {"frequency_cm-1": 42, "symmetry": "E", "area_percent_of_strongest": null, "kinetic_energy_and_motion": "Hg 69%, Se 25%"}, {"frequency_cm-1": 111, "symmetry": "E", "area_percent_of_strongest": null, "kinetic_energy_and_motion": "Hg 54%, Se 41%; stretches Hg–Se"}, {"frequency_cm-1": 116, "symmetry": "B2", "area_percent_of_strongest": null, "kinetic_energy_and_motion": "Hg 55%, Se 42%; stretches Hg–Se"}, {"frequency_cm-1": 151, "symmetry": "E", "area_percent_of_strongest": null, "kinetic_energy_and_motion": "Se 79%, Hg 17%; stretches Hg–Se"}, {"frequency_cm-1": 155, "symmetry": "B2", "area_percent_of_strongest": null, "kinetic_energy_and_motion": "Se 79%, Hg 15%; stretches Hg–Se"}, {"frequency_cm-1": 164, "symmetry": "A1", "area_percent_of_strongest": null, "kinetic_energy_and_motion": "Se 100%"}, {"frequency_cm-1": 168, "symmetry": "E", "area_percent_of_strongest": null, "kinetic_energy_and_motion": "Se 86%; stretches Hg–Se"}, {"frequency_cm-1": 171, "symmetry": "A1", "area_percent_of_strongest": null, "kinetic_energy_and_motion": "Se 100%"}, {"frequency_cm-1": 181, "symmetry": "B1", "area_percent_of_strongest": null, "kinetic_energy_and_motion": "Se 88%; stretches Hg–Se"}, {"frequency_cm-1": 278, "symmetry": "E", "area_percent_of_strongest": null, "kinetic_energy_and_motion": "Mg 81%, Se 19%; stretches Mg–Se"}, {"frequency_cm-1": 283, "symmetry": "B2", "area_percent_of_strongest": null, "kinetic_energy_and_motion": "Mg 80%, Se 20%; stretches Mg–Se"}], "optical_modes_by_where_symmetry_allows_them": {"Raman": "2A1 + 2B1", "Raman and infrared": "4B2 + 6E", "neither Raman nor infrared": "A2"}, "mean_electronic_permittivity": null}, "structure": {"cell": {"a": 6.089, "c": 12.171}, "sites": [["Mg", "2a", 0, 0, 0], ["Hg", "2b", 0, 0, 0.5], ["Hg", "4d", 0, 0.5, 0.25], ["Se", "8i", 0.2431, 0.2431, 0.1218]], "relaxed_in": "r²SCAN+rVV10", "starting_structure": "a calculated one from the Alexandria database"}, "ground_state": {"method": "r²SCAN+rVV10", "program": "dft", "energy_above_hull_meV_per_atom": 36, "magnetic_order": "none"}, "notes_on_the_results": {"notes": ["In r²SCAN+rVV10 the crystal has almost no gap, so any laser would be in resonance.", "In r²SCAN+rVV10 the least direct gap is only 0.30 eV, just under our limit of 0.3 eV, below which the response to a field may not be converged.", "In r²SCAN+rVV10 the least direct gap is only 0.30 eV, under our limit of 0.7 eV, below which a response of third order depends strongly on the gap, and may not be converged. So the lines' areas, the permittivity and any longitudinal frequency are unsettled, and nothing that rests on them counts as a value.", "Its lines under 50 cm⁻¹ aren't counted among the strongest, in the shares or in the efficiencies. They lie close to the laser's own line, and their areas go nearly as the inverse square of an unsure frequency. As calculated, and in percent of the strongest line above 50 cm⁻¹, those areas are 358 at 16, 36 at 19, 263 at 38 and 219 at 42 cm⁻¹.", "By the unsettled areas, the line of largest area above 50 cm⁻¹, at 111 cm⁻¹ and of symmetry E, has an efficiency of 3758 × 10⁻⁹ per cm and steradian, and 47% of the area of all the transverse lines above 50 cm⁻¹. Together, they have 7967 × 10⁻⁹ per cm and steradian.", "For the three strongest lines above 50 cm⁻¹ by the unsettled areas, the sites with at least 15% of the kinetic energy are: Se (41%), Hg2 (28%) and Hg1 (26%) in the E line at 111 cm⁻¹; Hg2 (52%) and Se (42%) in the B2 line at 116 cm⁻¹; Se (100%) in the A1 line at 164 cm⁻¹. An element's sites are numbered in the structure's order.", "With a least direct gap of only 0.30 eV in r²SCAN+rVV10, the Raman strengths are rough, and in our test a gap of 1.2 eV gave ZnO the wrong strongest line. They grow fast as a gap narrows, so any error in the gap shows in them, and a laser of 2.33 eV that is near the real gap, or above it, gives other strengths, by resonance.", "The lowest frequency is too near zero to tell whether the crystal would distort, since for such a vibration a real one under 20 cm⁻¹ can't be told from an imaginary one.", "Polar modes are given at their transverse frequencies, with only the Raman area that is scattered within about 15 cm⁻¹ of those. Their longitudinal and oblique waves scatter at other frequencies, up to 293 cm⁻¹, and are left out of the lines, the total and the shares.", "The remaining notes are on the crystal's structure and ground state.", "In r²SCAN+rVV10, a gap as narrow as this crystal's is often half the real one, or less."]}, "run_times": {"this_property": ["r²SCAN+rVV10 finite-difference Γ-point phonons with their ground state, 2 runs (8 atoms): 2.0 min (200 k-points) and 4.9 min (800 k-points) on 16 vCPUs (AMD EPYC).", "r²SCAN DFPT permittivity and Born charges with their ground state (8 atoms, 200 k-points, further k-points of its own for the field's response): 55 s on 16 vCPUs (AMD EPYC).", "r²SCAN DFPT Raman tensors and χ⁽²⁾ with their ground state (8 atoms, 4×4×4 k-mesh, 7×7×7 k-mesh for the density and further k-points of its own for the field's response): 14 min on 16 vCPUs (AMD EPYC).", "Together these used 5.9 vCPU-hours."]}}